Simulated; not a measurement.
{"formula": "Ba3Si2As4", "space_group": "C2/c", "property": "self-trapping of a carrier as a small polaron", "of": {"carrier": "hole"}, "method": {"name": "r²SCAN+rVV10 supercell at one k-point, searched from several distortions in PBEsol, with the carrier's self-interaction avoided by taking its energy from an orbital of the distorted, neutral cell and its forces from a run with a twentieth of it, and corrected for the cell's size", "program": "VASP 6.6.1, with our DFT code for the permittivities, and pydefect 0.10.1 for the correction", "known_error": "In 34 cases in oxides and halides, of which only three were free holes, it agreed with measurement on whether a carrier traps itself."}, "notes": ["A starting distortion around a single atom was calculated for As, and for no other element.", "Only a few of the crystal's bonds and sites were distorted, so a trap elsewhere isn't ruled out."], "caution": "The crystal's structure or ground state is in some doubt; see the notes after the results.", "values": {"trapping_energy_eV": 0.0}, "structure": {"cell": {"a": 9.566, "b": 17.481, "c": 7.718, "beta": 122.58}, "sites": [["Ba", "4e", 0, 0.0565, 0.25], ["Ba", "4e", 0, 0.5659, 0.25], ["Ba", "4e", 0, 0.8097, 0.25], ["Si", "8f", 0.148, 0.3186, 0.3435], ["As", "8f", 0.2394, 0.4276, 0.2545], ["As", "8f", 0.2455, 0.198, 0.2945]], "relaxed_in": "r²SCAN+rVV10", "starting_structure": "a measured one from the Crystallography Open Database"}, "ground_state": {"method": "r²SCAN+rVV10", "program": "our DFT code", "energy_above_hull_meV_per_atom": 0, "magnetic_order": "none"}, "notes_on_the_results": {"notes": ["The supercell has 54 atoms, and its images lie 10.9 Å apart. In that cell, at one mean-value k-point, away from Γ, VASP relaxed four starting distortions with PBEsol, and then with r²SCAN+rVV10 the lowest that stayed localised and the likeliest that didn't. In r²SCAN+rVV10, at that k-point, the undistorted cell's highest filled orbital is 72% on As, 17% on Ba and 11% on Si, counting only what lies within spheres about the atoms.", "No self-trapped hole was found. Held on a row of As atoms, 6.47 to 6.61 Å apart, that runs right through the supercell and its images, it costs 0.00 eV more than a free hole at the valence-band top, and is on the verge of spreading out. So the trapping energy is given as 0, though that cost is within this method's error. A large polaron, wider than the cell, isn't ruled out.", "The remaining notes are on the crystal's structure and ground state.", "At its size, the gap in r²SCAN+rVV10 is typically 20 to 40% too narrow, by our tests, and can be under half the real one."]}, "run_times": {"this_property": ["Our DFT code, r²SCAN single point (18 atoms, 3×3×3 k-mesh): 14 s on 4 vCPUs (AMD EPYC).", "Our DFT code, r²SCAN single point (18 atoms, 80 k-points): 10 s on 16 vCPUs (AMD EPYC).", "Our DFT code, r²SCAN single point with band energies, 4 runs (18 atoms, 3×3×3 k-mesh): from 8 s (bands at 15 k-points) to 19 s (bands at 71 k-points) on 16 vCPUs (AMD EPYC), summing to 46 s.", "Our DFT code, r²SCAN DFPT Γ-point phonons, permittivity and Born charges with their ground state (18 atoms, 48 k-points, further k-points of its own for the field's response): 9 s on one H100 GPU.", "pydefect, finite-size charge corrections, 4 runs: 2 to 4 s each on 4 vCPUs (AMD EPYC), summing to 12 s."]}}